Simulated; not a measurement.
{"formula": "Li4Ce3YSe8", "space_group": "R-3m", "property": "Bader charges", "method": {"name": "r²SCAN, with Bader's analysis of the density", "program": "our DFT code", "known_error": "In our tests on over 100 crystals, our DFT code's and VASP's mean charges of an element differed by 0.01 e in the median, and by about 0.3 e at most, in perchlorates, where our DFT code's match a calculation with all the electrons."}, "notes": ["A Bader charge is not an oxidation state: in a salt it's usually smaller, and in an alloy it also counts how the atoms share the space.", "Our own script averages the atoms' charges, and gives any maximum of the density on a bond between two like atoms of a non-metal or metalloid to those atoms.", "The remaining notes are on the crystal's structure and ground state.", "r²SCAN leaves the 4f electron of trivalent Ce at the Fermi level, which can make an insulator a metal. A partly filled 4f shell has several states in r²SCAN, and a calculation can end in one that is up to 0.1 eV per atom above the lowest.", "Beside the open 4f shell of trivalent Ce, Eu or Yb, the gap in r²SCAN usually opens at the 4f levels, and was 4 to 8 times too narrow in our tests on five oxides.", "r²SCAN can choose the wrong magnetic order, or give one to a crystal that really has none."], "caution": "The crystal's structure or ground state is in some doubt; see the notes after the results.", "structure": {"cell": {"a": 8.409, "c": 19.528}, "sites": [["Li", "3a", 0, 0, 0], ["Li", "9e", 0.5, 0, 0], ["Ce", "9d", 0.5, 0, 0.5], ["Y", "3b", 0, 0, 0.5], ["Se", "6c", 0, 0, 0.2531], ["Se", "18h", 0.1623, 0.8377, 0.5851]], "relaxed_in": "r²SCAN", "starting_structure": "a calculated one from the Alexandria database"}, "values": {"mean_charges_e": {"Li": 0.91, "Ce": 1.79, "Y": 1.97, "Se": -1.37}, "mean_basin_volumes_Å3": {"Li": 4.3, "Ce": 20.8, "Y": 15.4, "Se": 38.0}}, "ground_state": {"method": "r²SCAN", "program": "our DFT code", "energy_above_hull_meV_per_atom": 7, "magnetic_order": "ferromagnetic", "kind_of_order_is_decided_in_this_method": false}, "notes_on_the_results": {"notes": ["The remaining notes are on the crystal's structure and ground state.", "The magnetic order is undecided, since the lowest states are too close to rank with confidence.", "The gap depends on the order: in r²SCAN and on the same k-points, another state, with opposed spins and no net moment, has a gap that is 0.07 eV wider."]}, "run_times": {"this_property": ["Our DFT code, r²SCAN single point with Bader charges (16 atoms, 98 k-points, spin-polarised): 68 s on 16 vCPUs (Intel Xeon)."]}}